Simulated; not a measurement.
{"formula": "Ca2Ti3O8", "space_group": "C2/m", "property": "point defect", "of": {"defect": "Ti on Ca's site"}, "method": {"name": "DD-RSH-CAM supercell at one k-point, with the atoms held where r²SCAN left them after a search in PBEsol, and corrected for its size", "program": "Our DFT code for the hybrid's energies, with VASP 6.6.1 for the search and the defect's orbitals, our DFT code for the band gap and the permittivities, and pydefect 0.10.1 for the correction", "known_error": "This sort of defect wasn't checked systematically, but donors' levels deeper than 0.1 eV were 0.4 eV from measured ones on average, and anion vacancies' 0.2 eV. Those checks against measurement, and any on this hybrid's levels in the notes, took its energies from VASP, and weren't repeated with our DFT code's, which are used here."}, "notes": ["Charges from +3 to 0 were calculated, in a supercell of 78 atoms whose images lie 10.1 Å apart. There, at one mean-value k-point, away from Γ, VASP relaxed twelve defect structures with PBEsol, and then, with r²SCAN, the best at each charge that the defect held. A relaxation stops, often at its first step in the second functional, once it is predicted to gain under 4 meV more in the first or 8 meV in the second, and that gain is counted. One that runs out of steps may have up to 50 meV left. The size correction (after Kumagai and Oba) uses a static permittivity of 11 to 65 by axis.", "Where Ti has a partly filled d or f shell, its levels are less sure, since its structures and spins come from semilocal functionals, and a hybrid too can misplace such a shell.", "Each charge's spin was chosen at a k-point that splits degenerate levels, and in PBEsol unless another came close there, so a higher one may be the true one. Only the nearest neighbours are listed, so longer bonds may be left out.", "The remaining notes are on the crystal's structure and ground state.", "In a wide-gap oxide of Ti, V, Nb, Ta, Mo or W, the gap in r²SCAN is typically 0 to 15% below the measured edge of absorption, by our tests."], "caution": "Some of these results are doubtful; see the notes after them.", "values": {"host_band_gap_eV": 5.85, "stable_charges": [3, 2, 1, 0], "further_charges_may_be_stable": true, "transition_levels": [{"charges": "+3/+2", "above_valence_band_eV": 1.78, "below_conduction_band_eV": 4.08}, {"charges": "+2/+1", "above_valence_band_eV": 4.77, "below_conduction_band_eV": 1.08}, {"charges": "+1/0", "above_valence_band_eV": null, "below_conduction_band_eV": null}]}, "structure": {"cell": {"a": 11.134, "b": 6.07, "c": 5.05, "beta": 110.51}, "sites": [["Ca", "4i", 0.2747, 0, 0.8382], ["Ti", "2a", 0, 0, 0], ["Ti", "4h", 0, 0.2662, 0.5], ["O", "4i", 0.0994, 0, 0.4054], ["O", "4i", 0.3965, 0, 0.548], ["O", "8j", 0.1037, 0.2201, 0.8933]], "relaxed_in": "r²SCAN", "starting_structure": "a calculated one from the Materials Project"}, "ground_state": {"method": "r²SCAN", "program": "our DFT code", "energy_above_hull_meV_per_atom": 9, "magnetic_order": "none"}, "notes_on_the_results": {"notes": ["VASP then ran DD-RSH-CAM on three of the defect's structures and on the perfect cell, with the atoms held. Those are the states that were stable in r²SCAN or might become so, with any other spin that lay lowest in PBEsol but that neither of the two could hold, and the hybrid hasn't tested any other charge. The valence-band top is the perfect cell's highest level, moved by r²SCAN's step from its k-point to the true top, and the gap of 5.9 eV is DD-RSH-CAM's by our DFT code. DD-RSH-CAM's share of exact exchange falls from 100% at short range to 22% at long range, which is the inverse of the crystal's electronic permittivity, and is half way between at 0.3 Å. Where a band edge is made of d levels whose shell isn't full, DD-RSH-CAM's gap can be far too wide: by 1 to 3 eV in the monoxides from MnO to NiO (Liu et al., 2020, J. Phys.: Condens. Matter 32, 015502). In our tests it is 0.7 eV too wide in TiO₂, whose shell is empty, and in LiCoO₂, whose cobalt has no moment, it is 6.5 eV where HSE06 gives 4.2. Our DFT code then ran each of VASP's DD-RSH-CAM supercells again, with its own PAW files, starting from VASP's spins, and sought no other spin. The hybrid's energies and forces, the potentials for its size corrections and the perfect cell's levels are all our DFT code's. VASP's runs give only the shapes and heights of the defect's orbitals, which decide whether a state counts, and the atoms' shares of the spin.", "As the Fermi level rises through the gap, the defect's charge goes from +3 to +2, then +1, then 0. (+3/+2) lies 1.78 eV above the valence-band top and 4.08 eV below the conduction-band bottom. (+2/+1) lies 4.77 eV above the valence-band top and 1.08 eV below the conduction-band bottom. (+1/0) isn't settled: at a charge of 0, a further electron may well be held like the one before it, but this method can't show by how much. It isn't known whether the defect can turn negative.", "Counting from the valence-band top, the study from r²SCAN's energies, in HSE06's gap of 4.4 eV, has (+3/+2) at 0.83 eV; (+2/+1) at 3.62 eV; (+1/0) not settled. That puts (+3/+2) 3.59 eV and (+2/+1) 0.80 eV below HSE06's conduction-band bottom. That study's energy at a charge of +1 isn't plain r²SCAN's, whose self-interaction tends to spread a carrier. The trapped electron's energy is taken from its orbital, as calculated in the same structure without that carrier. That study's figures are by VASP.", "At a charge of +2, it has 6 O at 1.87 to 2.41 Å, where Ca had 6 O at 2.30 to 2.42 Å. At a charge of +1, with one unpaired electron and 85% of the atoms' spin on two Ti, it has 6 O at 1.88 to 2.43 Å, where Ca had 6 O at 2.30 to 2.42 Å. At a charge of +3, with one unpaired electron and 84% of the atoms' spin on two O, it has 5 O at 1.85 to 2.20 Å, where Ca had 6 O at 2.30 to 2.42 Å (of which 1 O is now 2.64 Å away), and lies 0.3 Å off the site.", "At a charge of +1, DD-RSH-CAM leaves a force of 1.5 eV/Å, net of any in the perfect cell, on an atom, so that state might gain up to some tenths of an eV by relaxing. With self-interaction taken out, the study in r²SCAN traps an electron 0.80 eV from the conduction-band bottom, at a charge of +1. Methods can differ by half an eV or more on such a carrier, even on one structure.", "In the study in r²SCAN, the last hole at a charge of +3 is bound hardly more deeply, if at all, than one that traps itself in the perfect crystal, which gains 0.71 eV with its self-interaction avoided. So it may belong or pass to the host, and that charge may not be stable."]}, "run_times": {"this_property": ["Our DFT code, r²SCAN DFPT permittivity and Born charges with their ground state (13 atoms, 60 k-points, further k-points of its own for the field's response): 29 s on 4 vCPUs (Intel Xeon Platinum 8375C).", "Our DFT code, RPA@r²SCAN dielectric matrix at one q-point with its ground state (13 atoms, 4 k-points, 667 empty bands, 150 eV screening cutoff): 12 s on 16 vCPUs (Intel Xeon).", "Our DFT code, DD-RSH-CAM single point (13 atoms, 32 k-points): 19 s on 16 vCPUs (AMD EPYC).", "Our DFT code, DD-RSH-CAM's screened stand-in single point with band energies (13 atoms, 32 k-points, bands at 7 k-points): 75 s on 16 vCPUs (AMD EPYC).", "Our DFT code, r²SCAN single point (13 atoms, 60 k-points): 7 s on 4 vCPUs (Intel Xeon 6975P-C).", "Our DFT code, HSE06 single point with band energies (13 atoms, 32 k-points, bands at 7 k-points): 51 s on 16 vCPUs (AMD EPYC).", "Our DFT code, r²SCAN single point with band energies (13 atoms, 135 k-points, bands at 4 k-points): 11 s on 4 vCPUs (AMD EPYC).", "Our DFT code, r²SCAN DFPT Γ-point phonons, permittivity and Born charges with their ground state (13 atoms, 60 k-points, further k-points of its own for the field's response): 38 s on 4 vCPUs (AMD EPYC 9R45).", "pydefect, finite-size charge corrections, 23 runs: 2 to 8 s each on 4 vCPUs, summing to 77 s.", "Our DFT code, DD-RSH-CAM single point of a supercell, 4 runs (78 atoms, 1 k-point): from 8.4 min (spin-polarised) to 13 min on 4 vCPUs (Intel Xeon), summing to 39 min.", "Its runs, timed or not, include those on the perfect crystal, and the semilocal search for the defect's structures."]}}